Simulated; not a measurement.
{"conductor": "TiN (rock salt)", "boundary": "Σ3 (111)[1-10] symmetric tilt boundary", "disorientation_deg": 60.0, "series": ["The resistance of grain boundaries in TiN (rock salt): symmetric tilt about [1-10]", "The resistance of grain boundaries in TiN (rock salt): symmetric tilt about [11-2]", "The resistance of grain boundaries in TiN (rock salt): twist on (111)", "The resistance of grain boundaries in TiN (rock salt): the misorientation of the (111) twin, on other planes through [1-10]", "The resistance of the Σ3 (111)[1-10] symmetric tilt boundary in cubic conductors"], "method": "Landauer transmission at zero bias between two semi-infinite perfect crystals, from plane-wave PAW DFT in our DFT code, in r²SCAN, PBEsol and LAK (the meta-GGA of Lebeda, Aschebrock and Kümmel), all on one structure. The junction's potential comes from a slab of 39 atoms, with about 15 Å or more of each crystal, k-points that span 57 Å or more, Fermi–Dirac occupations at 300 K and no search for lower electronic states. Each crystal's potential comes from a bulk run of its own. The plane waves fade out smoothly around 510 eV in r²SCAN, 480 eV in PBEsol and 570 eV in LAK. The conductance per area, G, is averaged over the electrons' energies at 300 K, with the atoms at rest, and is summed over 474 inequivalent k-points in r²SCAN, which the program refined. With G₁ and G₂ the perfect crystals' ballistic conductances, the specific resistance is 1/G − (1/G₁ + 1/G₂)/2, a formula that takes the arriving electrons' directions to be randomised. 1 fΩ m² is 10⁻¹⁵ Ω m². In r²SCAN, PBEsol and LAK we left out the program's second self-consistent run, at 300 K and on refined k-points.", "structure_found_by": "The clean boundary is flat, ordered and at 0 K. 1,149 trials on interatomic potentials, ranked by the learned potential PET-MAD, proposed its forms, at the crystal's own composition. r²SCAN relaxed the best in a periodic bicrystal, whose boundaries are about 12 Å apart, and this is the lowest that ended soundly, or the simplest that ties with it. It was then set between two perfect crystals at r²SCAN's lattice, which were held at the offset of that bicrystal's grains, and r²SCAN relaxed the 18 Å between them again, in a slab with about 7 Å or more of each.", "tests": "On 15 ordered grain boundaries in 11 conductors, 25 Å of each crystal in the slab changed the resistance by at most 0.5%. Relaxing a region about 10 Å thicker around each of those boundaries changed its resistance by at most 2%. As a second code, SIESTA with TBtrans repeated 200 of our smaller ordered boundaries in PBEsol, on the same structures and by the same formula. Of those, 95 had a guest, and 183 were drawn at random. It gave no result on 2 more. Our DFT code's whole resistance differed from SIESTA's by a median 1.3%, and by at most 20%.", "lab_check": "We found no usable measurement of the resistance of a boundary or fault in such a compound. On elemental metals' clean boundaries this method missed its lab check, as in earlier studies, since real polycrystals resisted up to several times as much.", "results": {"r²SCAN": {"specific_resistance_fOhm_m2": 0.534, "conductance_per_fOhm_m2": 0.7745, "perfect_crystal's_ballistic_conductance_per_fOhm_m2": 1.32, "percent_of_channels_reflected": 41.3, "program's_estimate_of_the_k_sum's_error_in_the_conductance_percent": 0.4}, "PBEsol": {"specific_resistance_fOhm_m2": 0.498, "conductance_per_fOhm_m2": 0.7969, "perfect_crystal's_ballistic_conductance_per_fOhm_m2": 1.32, "percent_of_channels_reflected": 39.7, "program's_estimate_of_the_k_sum's_error_in_the_conductance_percent": 0.3}, "LAK": {"specific_resistance_fOhm_m2": 0.552, "conductance_per_fOhm_m2": 0.7644, "perfect_crystal's_ballistic_conductance_per_fOhm_m2": 1.32, "percent_of_channels_reflected": 42.2, "program's_estimate_of_the_k_sum's_error_in_the_conductance_percent": 0.5}}, "range_across_methods_as_percent_of_their_mean": 10.3, "resistivity_that_one_such_boundary_across_a_line_every_10_nm_would_add_uOhm_cm": {"r²SCAN": 5.34, "PBEsol": 4.98, "LAK": 5.52}, "copper_calculated_likewise": {"boundary": "Σ5 (210)[001] symmetric tilt boundary", "specific_resistance_fOhm_m2": {"r²SCAN": 0.142, "PBEsol": 0.14, "LAK": 0.146}, "this_boundary's_over_that": {"r²SCAN": 3.8, "PBEsol": 3.6, "LAK": 3.8}}, "the_boundary": {"about": "In r²SCAN, for the clean boundary in the periodic bicrystal. A bond joins unlike atoms within 2.64 Å. An atom is disturbed if its neighbours lie, as a root mean square, over a tenth of the shortest bond from their places in either grain.", "lattice_constants_A": [4.232, 4.232, 4.232], "energy_J_m2": 0.437, "excess_volume_A3_per_A2": 0.09, "repeat's_area_A2": 7.8, "the_boundary's_plane_is": "a mirror", "disturbed_atoms_per_nm2": 38.7, "net_bonds_missing_per_nm2": 0.0, "shortest_distances_A": {"bicrystal": {"N–N": 2.59, "N–Ti": 2.1, "Ti–Ti": 2.97}, "bulk": {"N–N": 2.99, "N–Ti": 2.12, "Ti–Ti": 2.99}}}, "its_electrons": {"method": "r²SCAN", "percent_reflected_at_0.15_eV_below_the_Fermi_level_at_it_and_0.15_eV_above": [42, 41, 41], "least_and_most_Bader_charge_e": {"between_the_crystals": {"N": [-1.84, -1.8], "Ti": [1.68, 1.88]}, "in_the_lower_crystal": {"N": -1.83, "Ti": 1.83}}}, "structure": {"repeat_in_the_plane_A": [[2.9926, 0.0, 0.0], [1.4963, 2.5917, 0.0]], "lower_crystal": {"fills_the_heights_below_A": 3.1, "vectors_A": [[1.4963, -2.5917, 0.0], [2.9926, 0.0, 0.0], [1.4963, -0.8639, 2.4435]], "atoms_A": [["Ti", 2.244, 1.296, 2.489], ["N", 2.244, 1.296, 6.154]]}, "atoms_between_A": [["N", 3.741, 2.16, 3.718], ["Ti", 0.748, 0.432, 4.944], ["N", 2.244, 1.296, 6.155], ["Ti", 3.741, 2.16, 7.367], ["N", 0.748, 0.432, 8.609], ["Ti", 2.244, 1.296, 9.828], ["N", 3.741, 2.16, 11.014], ["Ti", 0.748, 0.432, 12.308], ["N", 3.741, 2.16, 13.602], ["Ti", 2.244, 1.296, 14.787], ["N", 0.748, 0.432, 16.007], ["Ti", 3.741, 2.16, 17.248], ["N", 2.244, 1.296, 18.46], ["Ti", 0.748, 0.432, 19.672], ["N", 3.741, 2.16, 20.898]], "upper_crystal": {"fills_the_heights_above_A": 21.516, "vectors_A": [[-1.4963, 2.5917, 0.0], [-2.9926, 0.0, 0.0], [-1.4963, 0.8639, 2.4435]], "atoms_A": [["Ti", 2.244, 1.296, 14.797], ["N", 2.244, 1.296, 18.462]]}}, "run_times": ["r²SCAN relaxation between two leads, in our DFT code (27 atoms): 73 s on 16 vCPUs (Intel Xeon).", "r²SCAN transmission in our DFT code (39 atoms): 131 s on 16 vCPUs (Intel Xeon 6975P-C).", "PBEsol transmission in our DFT code (39 atoms): 89 s on 16 vCPUs (Intel Xeon).", "LAK transmission in our DFT code (39 atoms): 131 s on 16 vCPUs (Intel Xeon 6975P-C)."]}